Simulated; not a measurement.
{"formula": "MgZn2As2", "space_group": "P-3m1", "property": "electronic permittivity and Born charges", "method": {"name": "HSE06 perturbation theory, with the ions held, on the structure from r²SCAN", "program": "dft", "known_error": "In our tests of HSE06 on 19 crystals without moments, the electronic permittivity was typically 2% from the measured one, and at worst 35% too low."}, "notes": ["The indices and the reflectance, at normal incidence, hold well below the gap and above the vibrations, and the polarisability is by Clausius and Mossotti's relation. A single permittivity is a mean over directions, and the single index and the reflectance follow from the mean electronic permittivity. The principal indices are listed lowest first, and the birefringence is their spread.", "Tensors have x along a and y in the plane of a and b, and a Born tensor is that of the atom at its site's listed position, with a row for each direction of the field.", "The structure's stability wasn't tested in HSE06."], "caution": "Some of these results are doubtful; see the notes after them.", "structure": {"cell": {"a": 4.05, "c": 6.688}, "sites": [["Mg", "1a", 0, 0, 0], ["Zn", "2d", "1/3", "2/3", 0.3732], ["As", "2d", "1/3", "2/3", 0.7605]], "relaxed_in": "r²SCAN", "starting_structure": "a calculated one, made by putting other elements into a structure from the Materials Project or the Crystallography Open Database and relaxing it with the learned potential PET-OMat"}, "values": {"electronic_permittivity": 12.1, "refractive_index": 3.48, "principal_refractive_indices": [3.478, 3.479, 3.479], "birefringence": 0.001, "reflectance_below_the_gap": 0.306, "electronic_polarisability_Å3_per_formula_unit": 17.9, "electronic_permittivity_tensor": [[12.1, 0, 0], [0, 12.1, 0], [0, 0, 12.1]], "born_charges_e": [{"site": "Mg", "mean": 3.13, "tensor": [[2.91, 0, 0], [0, 2.91, 0], [0, 0, 3.57]]}, {"site": "Zn", "mean": 1.92, "tensor": [[2.05, 0, 0], [0, 2.05, 0], [0, 0, 1.65]]}, {"site": "As", "mean": -3.48, "tensor": [[-3.5, 0, 0], [0, -3.5, 0], [0, 0, -3.43]]}]}, "ground_state": {"method": "r²SCAN", "program": "dft", "energy_above_hull_meV_per_atom": 0, "magnetic_order": "none"}, "notes_on_the_results": {"notes": ["Where the gap without exact exchange is narrow or closed, as it is here, HSE06's electronic permittivity can be far off.", "The remaining notes are on the crystal's structure and ground state.", "In r²SCAN, a gap as narrow as this crystal's is often half the real one, or less."]}, "run_times": {"this_property": ["HSE06 single point (5 atoms, 108 k-points): 15 s on 16 vCPUs (Intel Xeon).", "HSE06 DFPT permittivity and Born charges with their ground state (5 atoms, 108 k-points, 2,112-point k-mesh for the field's response in a reduced basis, 5,400-point k-mesh for the sum of the electric susceptibility, 18-point k-mesh for the exact exchange in that response): 15 min on 32 vCPUs (Intel Xeon).", "Together these used 8.3 vCPU-hours."]}}